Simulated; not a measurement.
{"formula": "Co4Ni2Ir3", "space_group": "C2/m", "property": "magnetocrystalline anisotropy and orbital moments", "method": {"name": "r²SCAN with spin–orbit coupling, in the projected form, by second variation, summed by tetrahedra, without the spins' canting", "program": "dft", "known_error": "On 20 ferromagnetic metals in our tests, given their measured structures and orders, it had the measured easy direction for 16 and the anisotropy constant within a factor of two for 10, but another order can reverse its sign. r²SCAN has no unique form for spins that can tilt. On 60 random magnets with small cells, in the DFT code but with smearing, older PAW data and coarser k-meshes, the spin–orbit part in its multicollinear form, which we trust less, differed from the projected form's by a median of 21%, and had the other sign for 6."}, "notes": ["The anisotropy field is 2K/M, the magnetic hardness is √(K/μ₀M²), and the bound on the energy product is for a coercivity as large as that field.", "With so heavy an element, second variation can be a third off a self-consistent result.", "The anisotropy is for 0 K, and includes the dipolar energy. We haven't tested the orbital moments against measurements.", "An element's sites are numbered as they come in the structure.", "The remaining notes are on the crystal's structure and ground state.", "r²SCAN puts the magnetic metals Cr, Fe and Co too low in energy beside many of their compounds, so one that has been made can seem unstable, most of all where that element is among its competing phases.", "r²SCAN can give a metal moments that are too large, or that the real one lacks, and can choose the wrong order."], "values": {"anisotropy_constant_MJ_per_m3": 2.14, "anisotropy_energy_meV_per_magnetic_atom": 0.24, "easy_axis": "[302]", "hard_axis": "[−0.03 0 1]", "direction_is_clear_of_the_k_point_error": true, "anisotropy_field_T": 4.8, "magnetic_hardness_parameter": 1.47, "bound_on_the_energy_product_kJ_per_m3": 249, "spin_magnetisation_T": 1.12, "orbital_moments_μB": {"spins along [302]": {"Co1": 0.088, "Co2": 0.081, "Ni": 0.046, "Ir1": 0.029, "Ir2": 0.06}, "spins along b": {"Co1": 0.094, "Co2": 0.085, "Ni": 0.041, "Ir1": 0.031, "Ir2": 0.068}}}, "structure": {"cell": {"a": 10.675, "b": 3.694, "c": 5.819, "beta": 108.53}, "sites": [["Co", "4i", 0.1143, 0, 0.6698], ["Co", "4i", 0.3239, 0, 0.9939], ["Ni", "4i", 0.2247, 0, 0.3343], ["Ir", "2a", 0, 0, 0], ["Ir", "4i", 0.4428, 0, 0.6626]], "relaxed_in": "r²SCAN", "starting_structure": "a calculated one from the Alexandria database"}, "ground_state": {"method": "r²SCAN", "program": "dft", "energy_above_hull_meV_per_atom": 59, "magnetic_order": "ferromagnetic"}, "notes_on_the_results": {"notes": ["Spin–orbit coupling is added to the collinear state by second variation. In r²SCAN the spin moments within atomic spheres are Co1 1.99, Co2 2.08, Ni 0.75, Ir1 0.39, Ir2 0.50 μB. The magnetic atoms are taken to be those of Co1, Co2 and Ni.", "The easiest direction is [302]. Spins along b cost 0.243 meV per magnetic atom more, and along [−0.03 0 1], the hardest, 1.064. The barrier between the first two is K = 2.14 MJ/m³, to within about 0.15 from the k-points and how they are summed.", "In meV per magnetic atom, the energy along b less that along [302] is made of +0.279 from spin–orbit coupling in second variation with smearing, −0.035 from removing the smearing and −0.001 from the dipolar fields between the atoms (without a sample's shape). Half the change in each element's spin–orbit energy is Co −0.047, Ni −0.153, Ir +0.363. That splits what two elements cause together equally between them, and would add up to the first part if second order were exact. Here the shares add up to +0.163, which is far from it, so they are at best a rough guide to which element causes the anisotropy.", "Orbital moments are means over a site's atoms, projected on orthogonalised (Löwdin) atomic orbitals, in second variation, and positive where parallel to the atom's spin.", "The dipolar part is summed over the spin density of the run without spin–orbit coupling. It leaves out each atom's field on itself, taking an atom to be all the points that lie nearest to it.", "In its projected form, r²SCAN sees the spin density only along the direction that is being tested, so a tilt of the spins away from that direction has no exchange field. Symmetry lets the spins cant when they lie along some of these directions. The projected form leaves out the energy of that canting, which can exceed the whole anisotropy, and reverse its sign.", "The finest k-mesh has 11,340 points. The directions' energies are summed on it by tetrahedra, which have no smearing but converge more slowly with the k-mesh. The density, the spin and orbital moments and the elements' shares have a Gaussian smearing of 0.1 eV. The PAW data and the cutoff, of 627 eV, are the defaults of the DFT code."]}, "run_times": {"this_property": ["r²SCAN single point (9 atoms, 420 k-points, spin-polarised): 44 s on 8 vCPUs (Intel Xeon).", "NumPy and SciPy, dipolar sum over the spin density: 5 s on 8 vCPUs (Intel Xeon).", "r²SCAN single point with force-theorem magnetic anisotropy, continued from the converged state, 2 runs (9 atoms, 420 k-points, spin-polarised): 8.5 min (3,360-point k-mesh for the non-self-consistent bands) and 27 min (11,340-point k-mesh for the non-self-consistent bands) on 8 vCPUs (Intel Xeon).", "Together these used 4.8 vCPU-hours."]}}